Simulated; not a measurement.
{"formula": "Pd6S", "space_group": "P-31c", "property": "plasma frequency and Fermi velocity", "method": {"name": "r²SCAN", "program": "The DFT code and BoltzTraP2 26.3.1", "known_error": "In our tests on 28 metals, its plasma frequencies missed the measured ones by 13% in the median and were mostly too high, most of all in the magnets Fe and FeSn, at 1.7 and 2.6 times the measured."}, "notes": ["BoltzTraP2 interpolated the bands from 896 irreducible k-points. The sums over the Fermi surface are at 300 K, without spin–orbit coupling. The plasma frequency is Drude's, unscreened. All electrons are taken to have one mean free path λ, which isn't calculated. Correlations that make electrons heavier are left out."], "values": {"plasma_frequency_eV": 3.36, "rms_fermi_velocity_1e5_m_per_s": 3.43, "resistivity_times_mean_free_path_1e-16_ohm_m2": 16.1, "lowest_plasma_frequency_eV": 3.01, "highest_plasma_frequency_eV": 3.53, "resistivity_times_mean_free_path_along_best_axis_1e-16_ohm_m2": 15.6, "resistivity_times_mean_free_path_along_worst_axis_1e-16_ohm_m2": 17.0}, "structure": {"cell": {"a": 5.083, "c": 9.59}, "sites": [["Pd", "12i", 0.0308, 0.3374, 0.6163], ["S", "2c", "1/3", "2/3", 0.25]], "relaxed_in": "r²SCAN", "starting_structure": "a calculated one, made by putting other elements into a structure from the Materials Project or the Crystallography Open Database and relaxing it with the learned potential PET-OMat"}, "ground_state": {"method": "r²SCAN", "program": "dft", "energy_above_hull_meV_per_atom": 4, "magnetic_order": "none"}, "notes_on_the_results": {"notes": ["The plasma frequency is 3.53 eV in the ab plane and 3.01 along c, with a root mean square of 3.36. On their own k-mesh, these sums have 0.56 states per eV and atom at the Fermi level.", "The resistivity times λ is 15.6 × 10⁻¹⁶ Ω m² in the ab plane and 17.0 along c, with a harmonic mean of 16.1."]}, "run_times": {"this_property": ["r²SCAN single point with band energies, 8 runs (14 atoms, 256 k-points): from 10 s (bands at 50 k-points) to 37 s (bands at 448 k-points) on 16 vCPUs (AMD EPYC), summing to 3.1 min.", "BoltzTraP2, band interpolation and Boltzmann transport, 4 runs (14 atoms, 7 bands): from 3 s (50 irreducible k-points) to 8 s (896 irreducible k-points) on 4 vCPUs (AMD EPYC), summing to 19 s.", "Together these used 51 vCPU-minutes."]}}